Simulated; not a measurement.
{"formula": "CoRh2O4", "space_group": "Fd-3m", "property": "surface energy and band edges", "of": {"face": "(1 1 1)", "terminations": ["Rh, with Co at 0.62 Å beneath it as cut", "Co, with 3 O at 0.66 Å beneath it as cut"]}, "method": {"name": "r²SCAN+U (U = 2.3 eV on Co) on a slab", "program": "dft"}, "notes": ["The cut breaks 9.5 Rh–O (2.05 Å) and 6.4 Co–O (1.99 Å) bonds per nm², for the two new faces together.", "The slab's two sides differ, so its energy and stress are their means, and any pair of numbers is in the order of the terminations.", "The slab is bare and stoichiometric. A learned potential (PET-OMat) chose its cut and starting positions, from which r²SCAN+U relaxed it, with its middle held.", "The remaining notes are on the crystal's structure and ground state.", "In our tests on oxides, the gap in r²SCAN with a U missed measured ones by 0.5 eV on average, and was about as often too wide as too narrow.", "r²SCAN+U can choose the wrong magnetic order, or give one to a crystal that really has none."], "caution": "Some of these results are doubtful; see the notes after them.", "values": {"mean_surface_energy_J_per_m2": null, "ionisation_energy_eV": null, "electron_affinity_eV": null}, "structure": {"origin_choice": 2, "cell": {"a": 8.528}, "sites": [["Co", "8a", 0.125, 0.125, 0.125], ["Rh", "16d", 0.5, 0.5, 0.5], ["O", "32e", 0.26, 0.26, 0.26]], "relaxed_in": "r²SCAN+U (U = 2.3 eV on Co)", "starting_structure": "a calculated one from the Materials Project", "slab": {"atoms": 70, "thickness_A": 24.6, "surface_cell": {"a": 6.03, "b": 6.03, "gamma": 120.0}}}, "ground_state": {"method": "r²SCAN+U", "program": "dft", "energy_above_hull_meV_per_atom": 0, "magnetic_order": "antiferromagnetic"}, "notes_on_the_results": {"notes": ["The slab, or the cell that it's set against, may not have kept the crystal's state of spins and orbitals, since the slab has under a quarter of that cell's gap. So its figures are unreliable, and none is given as a value.", "In the slab's middle, the orbitals that have a U started from the crystal's own filling. Near its faces they went on from a thinner slab's, which had started from that too. The free atoms were slightly shaken. Some or all of the outer Co ions ended in another filling than the crystal's. The outer ions' other fillings weren't searched, and one may lie lower."], "on_the_method": {"known_error": "None applies, since it gives no value."}}, "run_times": {"this_property": ["The learned potential PET-OMat, first guess at the structure, which DFT may not use (14 atoms): 7 s on 4 vCPUs (AMD EPYC).", "The learned potential PET-OMat, screening and relaxations of candidate slabs, 4 runs: from 59 s (at most 96 atoms, 1 face) to 5.5 min (at most 96 atoms, 7 faces) on 16 vCPUs (AMD EPYC), summing to 13 min.", "r²SCAN+U single point, 25 runs (spin-polarised): from 41 s (42 atoms, 16 k-points, cell with vacuum) to 31 min (84 atoms, 81 k-points, cell with vacuum) on 16 vCPUs (AMD EPYC), summing to 3.3 h.", "r²SCAN+U single point, 6 runs (spin-polarised): from 25 s (14 atoms, 80 k-points) to 78 s (28 atoms, 48 k-points) on 4 vCPUs (AMD EPYC), summing to 4.5 min.", "r²SCAN+U single point (84 atoms, 54 k-points, spin-polarised, cell with vacuum): 12 min on 32 vCPUs (AMD EPYC).", "r²SCAN+U relaxation in a fixed cell, 18 runs (spin-polarised): from 20 s (14 atoms, 80 k-points, 5 steps) to 32 min (70 atoms, 36 k-points, cell with vacuum, 5 steps) on 16 vCPUs (AMD EPYC), summing to 2.4 h.", "r²SCAN+U relaxation in a fixed cell, 2 runs (84 atoms, spin-polarised, cell with vacuum): 12 min (24 k-points, 5 steps) and 18 min (25 k-points, 4 steps) on 32 vCPUs (AMD EPYC).", "HSE06 single point (14 atoms, 4×4×4 k-mesh, spin-polarised): 30 s on 16 vCPUs (AMD EPYC).", "r²SCAN+U single point with band energies (14 atoms, 4×4×4 k-mesh, bands at 1 k-point, spin-polarised): 12 s on 4 vCPUs (AMD EPYC).", "HSE06 single point, with its SCF unconverged, 4 runs (spin-polarised, cell with vacuum): from 17 min to 47 min (both of those: 42 atoms, 16 k-points) on 16 vCPUs (AMD EPYC), summing to 1.7 h.", "r²SCAN+U relaxation in a fixed cell, with its SCF unconverged (84 atoms, 6 k-points, spin-polarised, cell with vacuum): 36 min on 16 vCPUs (Intel Xeon).", "r²SCAN+U relaxation in a fixed cell, unfinished (84 atoms, 6 k-points, spin-polarised, cell with vacuum): 5.0 h on 32 vCPUs (AMD EPYC).", "HSE06 single point, unfinished, 2 runs (56 atoms, 8 k-points, spin-polarised, cell with vacuum): 6.7 h each on 16 vCPUs (AMD EPYC).", "Together these used 527 vCPU-hours.", "These runs were for 7 cuts of its faces together."]}}